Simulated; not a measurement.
{"formula": "K8Br4Cl3", "space_group": "C2/m", "property": "a calculation that gave no result", "of": {"calculation": "a fit to the energies of spin orders", "settings": {"transition": "Curie"}}, "method": {"name": "a fit to the energies of spin orders, for the crystal as relaxed in r²SCAN+rVV10", "program": "The DFT code for the ground state"}, "notes": ["The remaining notes are on the crystal's structure and ground state.", "r²SCAN+rVV10 can choose the wrong magnetic order, or give one to a crystal that really has none."], "caution": "The crystal's structure or ground state is in some doubt; see the notes after the results.", "structure": {"cell": {"a": 12.85, "b": 12.847, "c": 9.084, "beta": 135.01}, "sites": [["K", "4g", 0, 0.2526, 0], ["K", "4h", 0, 0.2459, 0.5], ["K", "4i", 0.2486, 0, 0.5052], ["K", "4i", 0.2482, 0, 0.9913], ["Br", "2a", 0, 0, 0], ["Br", "2d", 0, 0.5, 0.5], ["Br", "4e", 0.25, 0.25, 0], ["Cl", "2c", 0, 0, 0.5], ["Cl", "4f", 0.25, 0.25, 0.5]], "relaxed_in": "r²SCAN+rVV10", "starting_structure": "a calculated one from the Alexandria database"}, "ground_state": {"method": "r²SCAN+rVV10", "program": "dft", "energy_above_hull_meV_per_atom": 34, "magnetic_order": "ferromagnetic", "kind_of_order_is_decided_in_this_method": false}, "notes_on_the_results": {"notes": ["The calculation in r²SCAN+rVV10 gave no ordering temperature. The couplings were to be fitted to the energies of collinear orders. 11 runs were made, in cells of up to 15 atoms, of which 10 are left out, for moments that changed their sizes or directions. The k-meshes have 48 points. That leaves too few to fix the couplings, so there are no values. Spins that turn over or change size with their order don't follow a Heisenberg model.", "The remaining notes are on the crystal's structure and ground state.", "The magnetic order is undecided, since a rougher run with opposed spins, which are slight within the atomic spheres, ended near or below parallel spins and wasn't followed up.", "In r²SCAN+rVV10, a gap as narrow as this crystal's is often half the real one, or less."]}, "run_times": {"this_calculation": ["r²SCAN+rVV10 single point, 11 runs (15 atoms, 48 k-points, spin-polarised): 12 to 25 s each on 16 vCPUs (Intel Xeon), summing to 3.1 min."]}}